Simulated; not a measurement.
{"formula": "AlNbO4", "space_group": "P2/c", "property": "Seebeck coefficient against doping and temperature", "of": {"carriers": "holes"}, "method": {"name": "Boltzmann equation at a constant relaxation time, on HSE06's bands with spin–orbit coupling, as our own script fitted them to its levels and r²SCAN's", "program": "The DFT code and BoltzTraP2 26.3.1", "known_error": "In our only tests with gaps over 1 eV in r²SCAN, on three oxides and TiCoSb, whose gaps reach 2.2 eV, it fell short of all 14 measured coefficients, typically by a third."}, "notes": ["BoltzTraP2 interpolated the bands from 405 k-points that symmetry leaves distinct, and misses further points near the edges by about 2 meV.", "Each mass is that of one parabolic band with as many holes and the same conductivity or Seebeck coefficient.", "The values without an axis are for grains of all orientations side by side. In so low a symmetry the axes are the conductivity's principal ones, which are found anew at each doping and temperature.", "While one sign of carrier conducts, the coefficient depends on how the relaxation time changes with energy, and not on its length. The second set of values has scattering in proportion to the density of states, which in doped crystals missed measurements by more, nearly always falling short, and sometimes had the wrong sign.", "Doping only moves the Fermi level in the static crystal's bands, which is crude at 10²¹ per cm³. Phonon drag and polarons are left out, and whether the crystal can be so doped or so heated isn't calculated.", "The remaining notes are on the crystal's structure and ground state.", "In a wide-gap oxide of Ti, V, Nb, Ta, Mo or W, the gap in r²SCAN is typically 0 to 15% below the measured edge of absorption, by our tests."], "caution": "Some of these results are doubtful; see the notes after them.", "structure": {"cell": {"a": 4.542, "b": 5.45, "c": 4.867, "beta": 91.88}, "sites": [["Al", "2e", 0, 0.1572, 0.25], ["Nb", "2f", 0.5, 0.6894, 0.25], ["O", "4g", 0.2227, 0.11, 0.9299], ["O", "4g", 0.2665, 0.3817, 0.4137]], "relaxed_in": "r²SCAN", "starting_structure": "a calculated one from the Alexandria database"}, "values": {"net_doping_per_cm3": [1e+18, 1e+19, 1e+20, 1e+21], "seebeck_coefficient_microvolt_per_K": {"300 K": [689, 491, 298, 128], "600 K": [792, 593, 396, 208], "900 K": [844, 646, 448, 254]}, "seebeck_coefficient_with_scattering_by_density_of_states_microvolt_per_K": {"300 K": [604, 407, 220, 74], "600 K": [716, 518, 322, 139], "900 K": [778, 580, 382, 192]}, "seebeck_coefficient_by_axis_microvolt_per_K": {"best conducting": {"300 K": [670, 472, 282, 126], "600 K": [788, 590, 393, 207], "900 K": [844, 646, 448, 254]}, "second": {"300 K": [692, 494, 298, 120], "600 K": [784, 585, 388, 201], "900 K": [838, 639, 442, 248]}, "third": {"300 K": [748, 550, 350, 151], "600 K": [816, 618, 420, 224], "900 K": [859, 660, 462, 266]}}, "conductivity_over_relaxation_time_1e18_per_ohm_m_s": {"300 K": [0.015, 0.15, 1.5, 13], "600 K": [0.011, 0.11, 1.1, 10], "900 K": [0.009, 0.09, 0.89, 8.5]}, "conductivity_over_relaxation_time_by_axis_1e18_per_ohm_m_s": {"best conducting": {"300 K": [0.021, 0.21, 2.0, 17], "600 K": [0.015, 0.15, 1.5, 13], "900 K": [0.012, 0.12, 1.2, 11]}, "second": {"300 K": [0.018, 0.18, 1.8, 15], "600 K": [0.013, 0.13, 1.3, 12], "900 K": [0.0099, 0.099, 0.99, 9.3]}, "third": {"300 K": [0.006, 0.06, 0.62, 7.1], "600 K": [0.0062, 0.062, 0.62, 6.2], "900 K": [0.0054, 0.054, 0.54, 5.2]}}, "fermi_level_below_the_valence_band_top_eV": {"300 K": [-0.14, -0.08, -0.02, 0.06], "600 K": [-0.35, -0.23, -0.11, 0.02], "900 K": [-0.58, -0.41, -0.23, -0.04]}, "conductivity_mass_in_electron_masses": {"300 K": [1.9, 1.9, 1.9, 2.2], "600 K": [2.5, 2.5, 2.5, 2.7], "900 K": [3.1, 3.1, 3.2, 3.3]}, "seebeck_mass_in_electron_masses": {"300 K": [4.5, 4.6, 4.6, 4.9], "600 K": [5.0, 5.0, 5.0, 5.2], "900 K": [5.1, 5.1, 5.1, 5.1]}, "highest_power_factor_over_relaxation_time_1e10_W_per_m_K2_s": {"300 K": 21, "600 K": 45, "900 K": 55}, "doping_at_that_power_factor_per_cm3": {"300 K": 8e+20, "600 K": 1e+21, "900 K": 1e+21}, "seebeck_coefficient_at_that_power_factor_microvolt_per_K": {"300 K": 143, "600 K": 208, "900 K": 254}, "gap_of_these_bands_eV": 4.75}, "ground_state": {"method": "r²SCAN", "program": "dft", "energy_above_hull_meV_per_atom": 15, "magnetic_order": "none"}, "notes_on_the_results": {"notes": ["The bands are r²SCAN's, corrected by a fit to HSE06's own levels at 84 k-points. Near the edges the fit misses a point that is left out of it by about 8 meV, on average.", "The bands have a gap of 4.75 eV, against a gap of 3.71 eV in r²SCAN with spin–orbit coupling.", "Within 0.3 eV of their top, the valence bands have maxima at Γ (one valley), at a point near k = (0.23, 0, −0.06) (2 valleys, 0.03 eV lower), at a point near k = (0.21, 0.5, 0.44) (2 valleys, 0.10 eV lower), at a point near k = (0.3, 0, 0.11) (2 valleys, 0.17 eV lower) and further off at other points. Here k is in the reciprocal axes of the conventional cell. Valleys with a barrier of under 15 meV between them count as one.", "The highest power factor is sought among the dopings of 10¹⁷ to 10²¹ per cm³ that give the coefficient the carriers' own sign, and leave the Fermi level within 0.5 eV of the gap. At 600 and 900 K it is still rising at one of those limits.", "The remaining notes are on the crystal's structure and ground state.", "The crystal lies 15 meV per atom above another structure of this formula, one from the Materials Project in space group C2/m."]}, "run_times": {"this_property": ["r²SCAN+SOC single point with band energies, 7 runs (12 atoms, 90 k-points): from 11 s (bands at 26 k-points) to 27 s (bands at 152 k-points) on 16 vCPUs (Intel Xeon), summing to 2.1 min.", "Gaussian-process model of a hybrid's correction to the bands, 4 runs: 2 to 4 s each on 4 vCPUs, summing to 12 s.", "HSE06+SOC single point with band energies, 3 runs (12 atoms, 32 k-points, light settings): from 68 s (bands at 20 k-points) to 2.8 min (bands at 28 k-points) on 16 vCPUs (Intel Xeon), summing to 5.2 min.", "BoltzTraP2, band interpolation and Boltzmann transport (12 atoms, 13 bands, 405 irreducible k-points): 10 s on 4 vCPUs (AMD EPYC).", "BoltzTraP2, band interpolation and search for valleys (12 atoms, 13 bands, 405 irreducible k-points): 4 s on 4 vCPUs (AMD EPYC).", "Together these used 2.0 vCPU-hours."]}}